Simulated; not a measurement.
{"formula": "Cr3Si", "space_group": "R-3c", "property": "relaxed structure and ground state", "method": {"name": "HSEsol", "program": "dft", "in_general": "The crystal is relaxed with density functional theory in a plane-wave PAW code, using HSEsol, a hybrid of PBEsol with a quarter of exact exchange at short range, with spin. DFT starts from a learned potential's guess (PET-MAD or PET-OMat) where that lies near the starting structure, and from the starting structure too where the guess goes far. A few collinear magnetic orders are tried wherever a moment survives, and the relaxation keeps the starting symmetry unless such an order lowers it. All this is at 0 K, for perfectly ordered crystals, without zero-point energy, spin–orbit coupling, a Hubbard U or long-range dispersion forces. Here r²SCAN relaxes each crystal first and searches its magnetic orders. HSEsol then relaxes it again on a coarser k-mesh, and its energy is corrected to the usual mesh by the change that r²SCAN shows between the two. In HSE06, where we tested it, that leaves an error of about 2 meV per atom in an insulator, and up to 20 in a metal. Where both functionals give a crystal no moments and a gap of over 0.15 eV, and r²SCAN shows that the coarser mesh displaces its structure, that is corrected in the same way.", "caveats": ["HSEsol keeps HSE06's screening length, which HSE06's authors chose partly by its agreement with 13 solids' measured band gaps."]}, "caution": "Some of these results are doubtful; see the notes after them.", "structure": {"cell": {"a": 6.834, "c": 8.292}, "sites": [["Cr", "18e", 0.2736, 0, 0.25], ["Si", "6b", 0, 0, 0]], "relaxed_in": "HSEsol", "starting_structure": "a measured one from the Crystallography Open Database", "before_relaxation": {"space_group": "Pm-3n", "cell": {"a": 4.555}, "sites": [["Cr", "6c", 0.25, 0, 0.5], ["Si", "2a", 0, 0, 0]]}}, "values": {"volume_Å3_per_atom": 13.98, "density_g_per_cm3": 5.47, "formation_energy_eV_per_atom": -0.06, "band_gap_eV": 0.0, "magnetic_order": "antiferromagnetic", "net_spin_moment_μB_per_formula_unit": 0.0, "largest_atomic_spin_moment_μB": 3.15}, "measured": ["Measured at an unlisted temperature, in space group Pm-3n: a = 4.555 Å (Arkiv foer Kemi, Mineralogi och Geologi, A 11, 1, 1933; COD 1010032). Cells that old were often given in kX units, and so may be 0.2% too short. The relaxed volume is 18.3% larger. The relaxed crystal is less symmetric than the measured one: its cell's shape differs by strains of up to 0.6%, and its atoms are displaced by up to 0.15 Å."], "notes_on_the_results": {"notes": ["Relaxed Cr₃Si: space group R-3c, 8 atoms in the primitive cell, 13.98 Å³ per atom, 5.47 g/cm³", "The crystal began in space group Pm-3n with 8 atoms in the primitive cell, and lost some of that symmetry.", "Neighbours: Cr has 8 Cr (2 at 2.43, 2 at 2.85 and 4 at 2.86 Å) and 4 Si (2 at 2.60 and 2 at 2.79 Å). Si has 12 Cr (6 at 2.60 and 6 at 2.79 Å) [distorted icosahedron].", "Formation energy: −0.060 eV per atom, from antiferromagnetic bcc Cr (space group Im-3m) and Si (space group Fd-3m).", "Magnetism: antiferromagnetic, with no net moment. Spins are opposed in all of the Cr–Cr pairs at 2.43 Å and in 2/3 at 2.86 Å. The spins form alternating (001) layers, 1.4 Å apart. The moments within atomic spheres, whose radii are about 0.4 of each atom's shortest bond and so grow with it, are Cr ±3.15 μB. This order is the lowest that a search in r²SCAN found from 17 collinear starts. HSEsol didn't give both parallel and opposed spins in states that can be compared, so no energy between orders is given. In r²SCAN itself, the best order with opposed spins lies 8.0 meV per Cr below parallel spins.", "HSEsol began from r²SCAN's result, and ran on a coarser k-mesh. r²SCAN makes this crystal a metal, unlike HSEsol, so it can't correct the energy for that mesh, which may leave it off by a few meV per atom.", "r²SCAN had relaxed the crystal to 11.46 Å³ per atom.", "Band gap (HSEsol): none, or under 0.05 eV. The band edges aren't followed once the gap has closed, so how far the bands overlap or have crossed is unknown."]}, "run_times": {"this_calculation": ["r²SCAN single point, 18 runs: from 2 s (8 atoms, 500 k-points, light settings) to 3.4 min (16 atoms, 250 k-points, spin-polarised, light settings) on 4 vCPUs, summing to 14 min.", "r²SCAN single point, 6 runs (spin-polarised): from 26 s to 97 s (both of those: 16 atoms, 6×6×6 k-mesh, light settings) on 16 vCPUs, summing to 5.2 min.", "r²SCAN relaxation (8 atoms, 500 k-points, 4 steps): 7 s on 4 vCPUs (AMD EPYC).", "r²SCAN relaxation, 3 runs (8 atoms, 500 k-points, spin-polarised): from 94 s (10 steps) to 98 s (8 steps) on 16 vCPUs, summing to 4.8 min.", "HSEsol single point, 6 runs (8 atoms, 128 k-points): from 16 s to 2.7 min (spin-polarised) on 16 vCPUs, summing to 7.3 min.", "HSEsol relaxation, 2 runs (8 atoms, spin-polarised): 3.0 min (108 k-points, 2 steps) and 21 min (128 k-points, 11 steps) on 16 vCPUs (Intel Xeon).", "r²SCAN single point with band energies (8 atoms, 864 k-points, bands at 213 k-points, spin-polarised): 38 s on 16 vCPUs (AMD EPYC).", "HSEsol single point with band energies (8 atoms, 128 k-points, bands at 4 k-points, spin-polarised): 3.1 min on 16 vCPUs (Intel Xeon).", "Together these used 13 vCPU-hours."]}}